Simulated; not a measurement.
{"formula": "Ta5Mn4Rh", "space_group": "P4/mmm", "property": "plasma frequency and Fermi velocity", "method": {"name": "r²SCAN", "program": "The DFT code and BoltzTraP2 26.3.1", "known_error": "In our tests on 28 metals, its plasma frequencies missed the measured ones by 13% in the median and were mostly too high, most of all in the magnets Fe and FeSn, at 1.7 and 2.6 times the measured."}, "notes": ["BoltzTraP2 interpolated the bands from 904 irreducible k-points. The sums over the Fermi surface are at 300 K, without spin–orbit coupling. The plasma frequency is Drude's, unscreened. All electrons are taken to have one mean free path λ, which isn't calculated. Correlations that make electrons heavier are left out.", "These are the figures of the magnetic order that is given, and can change much with that order.", "The remaining notes are on the crystal's structure and ground state.", "The magnetic orders were compared without spin–orbit coupling, which is strong on Rh, and can change which is lowest."], "caution": "The crystal's structure or ground state is in some doubt; see the notes after the results.", "values": {"plasma_frequency_eV": 3.47, "rms_fermi_velocity_1e5_m_per_s": 4.41, "resistivity_times_mean_free_path_1e-16_ohm_m2": 19.6, "lowest_plasma_frequency_eV": 2.57, "highest_plasma_frequency_eV": 3.84, "resistivity_times_mean_free_path_along_best_axis_1e-16_ohm_m2": 15.8, "resistivity_times_mean_free_path_along_worst_axis_1e-16_ohm_m2": 37.7, "spin_polarisation_of_current_percent": -11}, "structure": {"cell": {"a": 3.042, "c": 15.653}, "sites": [["Ta", "1a", 0, 0, 0], ["Ta", "2g", 0, 0, 0.1942], ["Ta", "2g", 0, 0, 0.388], ["Mn", "2h", 0.5, 0.5, 0.0973], ["Mn", "2h", 0.5, 0.5, 0.293], ["Rh", "1d", 0.5, 0.5, 0.5]], "relaxed_in": "r²SCAN", "starting_structure": "a calculated one from the Alexandria database"}, "ground_state": {"method": "r²SCAN", "program": "dft", "energy_above_hull_meV_per_atom": 56, "magnetic_order": "ferromagnetic", "kind_of_order_is_decided_in_this_method": false}, "notes_on_the_results": {"notes": ["The plasma frequency is 3.84 eV in the ab plane and 2.57 along c, with a root mean square of 3.47.", "The resistivity times λ is 15.8 × 10⁻¹⁶ Ω m² in the ab plane and 37.7 along c, with a harmonic mean of 19.6.", "The mean plasma frequency is 2.31 eV for the majority spin and 2.58 eV for the minority spin, which add in squares. In these sums the two spins have 0.15 and 0.20 states per eV and atom, with root-mean-square velocities of 4.49 and 4.35 × 10⁵ m/s. With one relaxation time, the current's spin polarisation is 11%, in favour of the minority spin.", "The remaining notes are on the crystal's structure and ground state.", "The magnetic order is undecided, since the lowest states are too close to rank with confidence. DFT often gives a metal weak moments that the real one lacks, so this one's may not be real."]}, "run_times": {"this_property": ["r²SCAN single point with band energies, 8 runs (10 atoms, 576 k-points, spin-polarised): from 16 s (bands at 63 k-points) to 36 s (bands at 320 k-points) on 16 vCPUs (AMD EPYC), summing to 3.5 min.", "BoltzTraP2, band interpolation and Boltzmann transport, 4 runs (10 atoms, 16 bands): from 5 s (63 irreducible k-points) to 13 s (904 irreducible k-points) on 4 vCPUs (AMD EPYC), summing to 32 s.", "Together these used 58 vCPU-minutes."]}}